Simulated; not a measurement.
{"subject": "Diffusion of one W adatom on Pt(111) with a quarter monolayer of I", "series": ["Adatoms on Pt(111) with a quarter monolayer of I, in which the adatom changes", "W adatoms on Pt(111), with a quarter monolayer of an adsorbate, in which the adsorbate changes"], "substrate": "The cell has Pt₆₄I₄ and one adatom, in 11.08 × 11.08 Å at 60°, and is 24.2 Å high. It was cut from the fcc crystal (a = 3.918 Å in PBEsol), with close-packed rows along x, and its lowest 32 atoms are held. The added element's arrangement is a chosen model, p(2×2) and begun in the fcc hollows, and wasn't compared with others, such as mixed, clustered or misfitted ones. The clean slab was relaxed in each semilocal method, also from one random shake, which found nothing lower by over 0.02 eV. No other reconstruction was tried, whatever the real face does.", "method": {"PBEsol": "Plane-wave PAW in the DFT code, with a cutoff of 420 eV (the middle of a smooth one), 3 × 3 k-points centred on Γ, Gaussian smearing of 0.15 eV extrapolated to zero, and a dipole correction. Sites and saddles were run without spin, unless a test of each found a lower magnetic state. Each site and saddle is converged to 0.03 eV/Å on DFT's own forces, and each saddle's DFT curvature along its path is negative or nearly zero, unless a doubt says otherwise. Forces had an SCF tolerance of 1e-6 eV an atom, which is looser than the default. Each energy had the default, and the program's search for lower electronic states. In a magnetic slab that search keeps the order of the slab's moments.", "r²SCAN+rVV10": "Converged in the same way at its own lattice constant (+0.2%), with a cutoff of 570 eV. Its points began at PBEsol's, and it had no search of its own for other sites or paths.", "RPBE": "Converged in the same way at its own lattice constant (+1.9%), with a cutoff of 420 eV. PBEsol's points didn't give its barriers, so it had a search of its own, from those paths.", "search": "The learned potential PET-MAD-S v1.6.0 and then PET-OMAD-S v1.0.0, corrected to this case's 87 PBEsol points, proposed the structures. From 10 unlike places it found 3 sites and traced 13 paths between sites. Exchange with the surface's atoms isn't covered. Every energy here is DFT's, but which sites a saddle joins, and the stability of each point in other directions, rest on that corrected potential.", "left_out": "The energies have no zero-point or thermal part, and no spin–orbit coupling. The cell is neutral, and the surface has no defects but those named."}, "known_errors": ["No measurement on a strained, capped, alloyed or partly covered metal was compared. Against 87 measured barriers on flat faces, mostly of metals, r²SCAN+rVV10's median error is 26% (0.08 eV), more often too high than too low, which misses our mark of 20%. Between cases that share an adatom or a substrate and differ by over 0.1 eV, it has the right order in 169 of 186 pairs, with a mean error of 47% of the mean difference. The measurements have errors too, and those of different laboratories sometimes differ severalfold. On the 67 that all three have, the median errors are 25% in r²SCAN+rVV10, 26% in PBEsol and 19% in RPBE.", "Against 26 measured adsorption energies of metal atoms, nearly all on metals, r²SCAN+rVV10's median error is 26% (0.53 eV; always guessing the measured median gives 15%), and it binds too strongly in 21. That misses our mark of 10%.", "A harder search from other starts, begun on another potential, was made for 24 random cases of this sort. It changed none of 31 barriers by over 0.03 eV, and 2 more had a value in only one of the searches. Rearranged structures are only met by chance, and it met one over 0.1 eV below the usual search's lowest in 1 of those cases. In one its lowest site was 1.6 eV (20%) higher.", "In 15 random cases on flat metals, two more layers with a finer k-mesh and more vacuum changed barriers by a mean of 0.01 eV (2% of their mean size) and at most 0.03 eV, and adsorption energies by a mean of 0.04 eV (1% or less of their mean size) and at most 0.14 eV. In 1 case the larger cell gave no barrier. In one more the two cells' lowest sites were unlike structures, 2.8 eV apart.", "In 11 random cases on flat metals, a wider cell changed barriers by a mean of 0.01 eV (3% of their mean size) and at most 0.07 eV, and adsorption energies by a mean of 0.04 eV (1% of their mean size) and at most 0.11 eV. In one more the two cells' lowest sites were unlike structures, 1.1 eV apart."], "meanings": "An adsorption energy is from the clean slab and the free atom, and is negative where the atom binds. A barrier for hopping is the highest saddle on the lowest route that was found from the adatom's lowest site to a copy of it, less that site's energy. A structure counts as rearranged, and not as a site, if an atom of the slab has left its place, or if the adatom lies over 2 Å below where it would touch the slab from above (by covalent radii). The capping I isn't counted in that height, so a site may lie between the caps or under them. At a site the I may have moved to the next hollow, but not off the slab.", "doubts": ["Some of these results are doubtful; see the notes after them."], "energies_eV": {"barrier for hopping, in the easiest direction": {"PBEsol": 0.327, "r²SCAN+rVV10": 0.33}, "adsorption energy": {"PBEsol": -7.987, "r²SCAN+rVV10": -7.335}}, "not_found": ["RPBE has no barrier for hopping in the easiest direction, as the starts that were followed sank or reacted on the learned potential. That is no proof that DFT has no site on the surface."], "agreement_between_methods": ["The barrier for hopping spans 0.003 eV among these 2 methods, or 1% of their mean size.", "The adsorption energy spans 0.652 eV among these 2 methods, or 9% of their mean size.", "They agree on the sign of each energy that more than one of them gives."], "rates_per_second": {"about": "At 25, 100, 250 and 400 °C, for crossing one copy of that saddle from the site that its barrier counts from, by transition-state theory with no tunnelling or recrossing. The prefactors haven't been checked against measurements, and an error of 0.1 eV in a barrier changes a rate 49-fold at 25 °C and 5.6-fold at 400 °C.", "hopping, in the easiest direction": {"prefactor": "6.2e12, 7.8e12, 1.1e13, 1.4e13 (assumed to be kT/h, so these rates may be tenfold off or more)", "PBEsol": "1.8e7, 3.0e8, 7.7e9, 5.0e10", "r²SCAN+rVV10": "1.6e7, 2.7e8, 7.2e9, 4.7e10", "fastest_over_slowest": "1.1, 1.1, 1.1, 1.1"}}, "routes_in_PBEsol": {"barrier for hopping, in the easiest direction": "Routes of this height span the whole plane. On the corrected potential one of them has 6 moves, of 1.3, 2.8, 1.3, 0.0, 1.4 and 0.0 Å, and advances by (2.8, 4.8) Å. A move of under 0.3 Å is the surface's own rearrangement, such as a dimer's flip. At its highest saddle it is mostly the surface's atoms that move."}, "sites_and_saddles_in_PBEsol": {"lowest site": {"nearest_neighbours_A": "1 Pt at 2.33, 1 Pt at 2.34, 1 I at 2.61, 1 I at 2.62", "height_over_the_clean_slab's_outermost_atom_A": -0.4, "most_displaced_atom_of_the_slab": "I, by 1.81 Å, with its neighbours 1 W at 2.61, 1 Pt at 2.79 Å", "adatom's_Bader_charge_e": 1.22, "adatom's_Hirshfeld_moment_muB": 0.0, "change_in_the_work_function_eV": -0.01, "atoms_around_the_adatom_A": "W 0.00 0.00 0.00; Pt 1.59 -0.06 -1.70; Pt -1.55 -0.01 -1.74; I 0.00 2.32 1.20; I 0.04 -2.27 1.30; Pt 0.05 -2.40 -1.59; Pt -0.04 2.40 -1.60; Pt 2.73 2.36 -1.76; Pt -0.01 -0.84 -3.97; Pt -2.76 -2.45 -1.75; Pt -2.79 2.44 -1.76; Pt 2.79 -2.47 -1.78"}, "saddle of the hop": {"energy_over_the_lowest_site_eV": 0.327, "nearest_neighbours_A": "2 Pt at 2.35, 1 Pt at 2.36, 1 I at 2.62", "height_over_the_clean_slab's_outermost_atom_A": -0.48, "most_displaced_atom_of_the_slab": "I, by 2.13 Å, with its neighbours 1 W at 2.62 Å", "adatom's_Bader_charge_e": 1.25, "adatom's_Hirshfeld_moment_muB": 0.0, "change_in_the_work_function_eV": 0.28, "adatom's_rough_share_of_the_motion_along_the_path": 0.07, "atoms_around_the_adatom_A": "W 0.00 0.00 0.00; Pt -1.51 -0.98 -1.52; Pt 1.51 -1.00 -1.51; Pt 0.04 1.68 -1.66; I 0.32 -0.25 2.59; I -2.19 2.68 0.67; Pt -2.78 1.49 -1.66; Pt 2.77 1.49 -1.72; Pt 0.03 -3.29 -1.69"}, "other site 1": {"energy_over_the_lowest_site_eV": 0.168, "nearest_neighbours_A": "2 Pt at 2.33, 1 I at 2.61, 1 I at 2.62", "height_over_the_clean_slab's_outermost_atom_A": -0.42, "most_displaced_atom_of_the_slab": "I, by 1.76 Å, with its neighbours 1 W at 2.61, 1 Pt at 2.79 Å", "adatom's_Bader_charge_e": 1.21, "adatom's_Hirshfeld_moment_muB": 0.0, "change_in_the_work_function_eV": 0.0, "atoms_around_the_adatom_A": "W 0.00 0.00 0.00; Pt 1.57 -0.03 -1.72; Pt -1.56 0.00 -1.73; I -0.06 2.31 1.20; I 0.04 -2.31 1.24; Pt -0.02 2.42 -1.58; Pt 0.04 -2.42 -1.58; Pt 0.00 -0.83 -3.95; Pt 2.78 2.44 -1.71; Pt -2.73 -2.48 -1.74; Pt -2.79 2.45 -1.74; Pt 2.78 -2.47 -1.75"}}, "clean_surface": {"work_function_eV": {"PBEsol": 4.4, "r²SCAN+rVV10": 4.56, "RPBE": 4.46}, "largest_Hirshfeld_moment_of_an_atom_muB": {"PBEsol": 0.0, "r²SCAN+rVV10": 0.38, "RPBE": 0.0}}, "free_atom": {"moment_muB": {"PBEsol": 6.0, "r²SCAN+rVV10": 6.0, "RPBE": 6.0}, "note": "Each is that method's lowest state, while the real atom has 4 unpaired electrons (by ASE's table)."}, "notes_on_the_results": {"doubts": ["At the saddle of the hop one Pt–I bond has gone from 2.69 to 4.33 Å, with that I 2.62 Å from the adatom. So that barrier is of a move that breaks or stretches such a bond, and only the corrected potential says that it's remade afterwards.", "For the lowest site and other site 1, the program warned in r²SCAN+rVV10 that it couldn't confirm the electronic state as the lowest.", "The clean slab is magnetic in r²SCAN+rVV10 (up to 0.38 μB on an atom), but not in PBEsol and RPBE. That magnetism may be an error of the functional, which its values then carry."]}, "run_times": ["r²SCAN+rVV10 relaxation of a bulk metal in the DFT code (1 atoms): 10 s on 8 vCPUs (AMD EPYC).", "r²SCAN+rVV10 relaxation of a clean slab (68 atoms): 1,825 s on 16 vCPUs (AMD EPYC).", "PBEsol relaxation of a bulk metal in the DFT code (1 atoms): 7 s on 8 vCPUs (AMD EPYC).", "PBEsol relaxation of a clean slab, 2 runs (68 atoms): 100 to 402 s each on 16 vCPUs (AMD EPYC).", "search for sites and paths on the learned potential PET-MAD-S v1.6.0 (69 atoms): 417 s on 8 vCPUs (AMD EPYC).", "PBEsol single points that steer the search in the DFT code, 15 runs (69 atoms): 48 to 307 s each on 16 vCPUs (AMD EPYC, AMD EPYC 9755, Intel Xeon, Intel Xeon 6975P-C).", "search for sites and paths on the learned potential PET-OMAD-S v1.0.0, corrected to the DFT points so far, 7 runs (69 atoms): 57 to 1,933 s each on 8 vCPUs (AMD EPYC, Intel Xeon).", "search for sites and paths on the learned potential PET-OMAD-S v1.0.0, corrected to the DFT points so far, 4 runs (69 atoms): 319 to 1,106 s each on 16 vCPUs (AMD EPYC, Intel Xeon).", "PBEsol points that settle a minimum, and its search for lower states, in the DFT code, 6 runs (69 atoms): 375 to 671 s each on 16 vCPUs (AMD EPYC, Intel Xeon).", "PBEsol points that settle a saddle, and its search for lower states, in the DFT code, 6 runs (69 atoms): 340 to 791 s each on 16 vCPUs (AMD EPYC, Intel Xeon).", "PBEsol single point of a clean slab, with the search for lower states, in the DFT code (68 atoms): 254 s on 16 vCPUs (Intel Xeon).", "PBEsol states of a free atom in the DFT code (1 atoms): 13 s on 8 vCPUs (AMD EPYC).", "r²SCAN+rVV10 single point of a clean slab, with the search for lower states, in the DFT code (68 atoms): 5,589 s on 16 vCPUs (Intel Xeon).", "r²SCAN+rVV10 states of a free atom in the DFT code (1 atoms): 43 s on 8 vCPUs (AMD EPYC).", "convergence of a site or saddle in the DFT code, with no result as it ran out of memory, 2 runs: 4,170 to 11,987 s each on 16 vCPUs (Intel Xeon).", "r²SCAN+rVV10 points that settle a minimum, and its search for lower states, in the DFT code, 2 runs (69 atoms): 2,399 to 4,037 s each on 32 vCPUs (AMD EPYC, Intel Xeon).", "r²SCAN+rVV10 points that settle a saddle, and its search for lower states, in the DFT code, 3 runs (69 atoms): 1,509 to 3,762 s each on 16 vCPUs (AMD EPYC, Intel Xeon).", "RPBE relaxation of a bulk metal in the DFT code (1 atoms): 8 s on 8 vCPUs (AMD EPYC).", "RPBE relaxation of a clean slab, 2 runs (68 atoms): 89 to 585 s each on 16 vCPUs (AMD EPYC).", "RPBE single point of a clean slab, with the search for lower states, in the DFT code (68 atoms): 395 s on 16 vCPUs (AMD EPYC).", "RPBE states of a free atom in the DFT code (1 atoms): 13 s on 8 vCPUs (AMD EPYC).", "RPBE points that settle a minimum, and its search for lower states, in the DFT code, 4 runs (69 atoms): 469 to 895 s each on 16 vCPUs (AMD EPYC, Intel Xeon).", "RPBE points that settle a saddle, and its search for lower states, in the DFT code, 3 runs (69 atoms): 258 to 1,288 s each on 16 vCPUs (AMD EPYC, Intel Xeon).", "RPBE single points that steer the search in the DFT code (69 atoms): 126 s on 16 vCPUs (Intel Xeon Platinum 8488C)."]}